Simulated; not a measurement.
{"material": "amorphous Al₀.₇Mg₀.₃O₁.₃₅ on GaAs", "family": "amorphous insulators on silicon, germanium and other cubic channels", "design": {"channel": "GaAs", "host": "Al", "guest": "Mg", "share": 0.3, "nitrogen": 0}, "what": "one periodic stack of amorphous Al₀.₇Mg₀.₃O₁.₃₅ and GaAs(001), with two interfaces", "formula": "Al46Ga48Mg20As40O101", "method": "A stack is periodic, with two abrupt interfaces on GaAs(001), and has no native oxide, interlayer, hydrogen or fixed charge. Both of the channel's faces end in Ga. The insulator has just enough extra anions to take the electrons of the faces' cut bonds. The insulator was melted and quenched between the faces by the learned potential PET-MAD, with every mass set to 25 u, under restraints that keep the channel whole, its back bonds free of anions, the anions apart and the film unpolarised. Then r²SCAN relaxed it for up to about eight steps at one k-point, with the channel's inner planes held, and lined up the two sides by the potentials at their atoms. The insulator's edges are medians over 6 cells of the glass alone, which PET-MAD quenched and r²SCAN relaxed. They are from PBE0 with 1/ε∞ of exact exchange, in one snapshot of PET-MAD's zero-point and 300 K vibrations. The channel's edges are HSE06's at r²SCAN's lattice, with the valence edge raised as spin–orbit coupling raises r²SCAN's. The code is our DFT code, but for the channel's lattice and spin–orbit shift and the glass's ε∞, which are VASP's.", "check_against_measurements": {"summary": "This method failed its check, against internal photoemission from one group on 12 channels and photoemission from seven groups on silicon. Between channels, a change in the insulator's conduction edge over the channel's valence edge was 0.68 eV off (root mean square), where 0.5 was allowed and predicting no change gives 0.70. A change of insulator was 0.69 eV off for electrons, against 0.64, and 0.87 for holes, against 0.92. Without silica, both were about twice as far off as predicting no change. Against internal photoemission, the conduction edges of insulators other than silica lay 0.5 eV too low on silicon, on average, and 0.5 eV too high on germanium. Barriers for holes were 0.7 eV too high on average, and Al₂O₃'s and HfO₂'s on silicon 0.9 to 2.3 eV too high. Nine of the alloy channels weren't compared, SiGe among them. The channel's gap, which the barrier for electrons subtracts, is unchecked, as are the density, the permittivity and the bonds.", "properties": {}}, "caveats": ["The potential feels no long-range field, and it sets where the ions near the interface end up, and so the interface's dipole. Melting eight pairs again in r²SCAN moved their mean barriers by up to 0.7 eV, and the standard errors leave that out.", "A stack has a gap if r²SCAN gives it over 0.3 eV at its one k-point. The others are averaged in, and the mean is unsound if they are the majority.", "By our own rule, a cell is partly crystallised if its cations' strongest Bragg peak is over half a perfect crystal's. Glassy ones have 0.15 to 0.4 of it, and some lie between.", "The hybrid's gaps of these glasses can miss those of real films by about 2 eV either way. Silica's is 9.9 eV against a measured 8.9 (Afanas'ev and Stesmans, 2000)."], "against_photoemission": "This very pair wasn't compared. In the check's Al₂O₃ on GaAs, the insulator's conduction edge over the channel's valence edge is 0.12 eV below one group's measured value, and the barrier for holes is 1.19 eV above what follows from that group's gap of the insulator. This design may miss by another amount.", "this_stack": {"electron_barrier_ev": 2.407, "hole_barrier_ev": 3.317, "r2scan_gap_at_one_k_point_ev": 1.409}, "mean_of_all_stacks": {"electron_barrier_ev": 2.121, "hole_barrier_ev": 3.603, "percent_with_a_gap": 100.0}, "partly_crystallised": false, "strongest_bragg_peak_of_the_cations": 0.155, "mean_atom_of_the_channel_faces": {"bonds_to_insulator_anions": 2.0, "bonds_to_insulator_cations": 0.312, "bonds_along_the_face": 0.0, "share_with_under_four_bonds": 0.062}, "largest_force_left_ev_angstrom": 0.086, "quench_ps": 14.1, "structure_from_learned_potential": {"lattice_angstrom": [[11.336, 0.0, 0.0], [0.0, 11.336, 0.0], [0.0, 0.0, 32.646]], "sites_fractional": [["Ga", 0.989, 0.9872, 0.4358], ["Ga", 0.2762, 0.263, 0.421], ["Ga", 0.9891, 0.4867, 0.4424], ["Ga", 0.2896, 0.7604, 0.4261], ["Ga", 0.5136, 0.9821, 0.4458], ["Ga", 0.7625, 0.2744, 0.4304], ["Ga", 0.5107, 0.4647, 0.4422], ["Ga", 0.7948, 0.7474, 0.443], ["As", 0.1225, 0.3819, 0.3916], ["As", 0.3975, 0.1127, 0.3921], ["As", 0.1353, 0.8806, 0.394], ["As", 0.3868, 0.6093, 0.388], ["As", 0.6286, 0.3811, 0.3867], ["As", 0.8834, 0.1297, 0.3928], ["As", 0.6445, 0.8695, 0.3991], ["As", 0.8917, 0.6231, 0.3929], ["Ga", 0.0037, 0.2517, 0.3473], ["Ga", 0.2573, 0.0046, 0.3478], ["Ga", 0.0078, 0.7546, 0.3483], ["Ga", 0.2499, 0.506, 0.3462], ["Ga", 0.5043, 0.2497, 0.3466], ["Ga", 0.7521, 0.0005, 0.3503], ["Ga", 0.5055, 0.7506, 0.35], ["Ga", 0.7553, 0.508, 0.3471], ["As", 0.125, 0.125, 0.3038], ["As", 0.375, 0.375, 0.3038], ["As", 0.125, 0.625, 0.3038], ["As", 0.375, 0.875, 0.3038], ["As", 0.625, 0.125, 0.3038], ["As", 0.875, 0.375, 0.3038], ["As", 0.625, 0.625, 0.3038], ["As", 0.875, 0.875, 0.3038], ["Ga", 0.0, 0.0, 0.2604], ["Ga", 0.25, 0.25, 0.2604], ["Ga", 0.0, 0.5, 0.2604], ["Ga", 0.25, 0.75, 0.2604], ["Ga", 0.5, 0.0, 0.2604], ["Ga", 0.75, 0.25, 0.2604], ["Ga", 0.5, 0.5, 0.2604], ["Ga", 0.75, 0.75, 0.2604], ["As", 0.125, 0.375, 0.217], ["As", 0.375, 0.125, 0.217], ["As", 0.125, 0.875, 0.217], ["As", 0.375, 0.625, 0.217], ["As", 0.625, 0.375, 0.217], ["As", 0.875, 0.125, 0.217], ["As", 0.625, 0.875, 0.217], ["As", 0.875, 0.625, 0.217], ["Ga", 0.0, 0.25, 0.1736], ["Ga", 0.25, 0.0, 0.1736], ["Ga", 0.0, 0.75, 0.1736], ["Ga", 0.25, 0.5, 0.1736], ["Ga", 0.5, 0.25, 0.1736], ["Ga", 0.75, 0.0, 0.1736], ["Ga", 0.5, 0.75, 0.1736], ["Ga", 0.75, 0.5, 0.1736], ["As", 0.125, 0.125, 0.1302], ["As", 0.375, 0.375, 0.1302], ["As", 0.125, 0.625, 0.1302], ["As", 0.375, 0.875, 0.1302], ["As", 0.625, 0.125, 0.1302], ["As", 0.875, 0.375, 0.1302], ["As", 0.625, 0.625, 0.1302], ["As", 0.875, 0.875, 0.1302], ["Ga", 0.0008, 0.0022, 0.0895], ["Ga", 0.2491, 0.2514, 0.0854], ["Ga", 0.002, 0.5008, 0.0896], ["Ga", 0.2489, 0.7525, 0.087], ["Ga", 0.4959, 0.01, 0.0831], ["Ga", 0.7366, 0.2579, 0.0864], ["Ga", 0.4992, 0.5034, 0.0857], ["Ga", 0.7417, 0.7563, 0.0866], ["As", 0.1337, 0.395, 0.0438], ["As", 0.3662, 0.1359, 0.0367], ["As", 0.1346, 0.8918, 0.0446], ["As", 0.3665, 0.6272, 0.0394], ["As", 0.625, 0.3921, 0.0403], ["As", 0.868, 0.1199, 0.0505], ["As", 0.6372, 0.8914, 0.0378], ["As", 0.8783, 0.6291, 0.0496], ["Ga", 0.9823, 0.2722, 0.0178], ["Ga", 0.2576, 0.9921, 0.9913], ["Ga", 0.0088, 0.7551, 0.0117], ["Ga", 0.212, 0.5409, 0.9919], ["Ga", 0.4981, 0.2697, 0.9964], ["Ga", 0.8107, 0.9901, 0.9934], ["Ga", 0.4681, 0.7927, 0.0102], ["Ga", 0.7914, 0.4928, 0.0017], ["Al", 0.1646, 0.0989, 0.5053], ["O", 0.187, 0.1896, 0.5487], ["Al", 0.2029, 0.5701, 0.5082], ["Al", 0.0227, 0.2583, 0.7803], ["O", 0.2102, 0.7918, 0.8861], ["Al", 0.8692, 0.7213, 0.8644], ["O", 0.9093, 0.1781, 0.7531], ["Mg", 0.9099, 0.0511, 0.8693], ["O", 0.6314, 0.6864, 0.828], ["O", 0.0177, 0.175, 0.976], ["O", 0.5265, 0.4556, 0.734], ["Al", 0.65, 0.8881, 0.882], ["Al", 0.7019, 0.2245, 0.6497], ["Al", 0.5865, 0.2474, 0.5002], ["O", 0.2653, 0.9488, 0.8205], ["O", 0.1035, 0.3243, 0.7404], ["O", 0.3105, 0.5855, 0.7449], ["Mg", 0.5497, 0.3599, 0.9026], ["O", 0.5856, 0.9721, 0.9227], ["O", 0.3543, 0.3374, 0.7804], ["O", 0.1349, 0.1579, 0.7933], ["O", 0.2566, 0.979, 0.5092], ["Al", 0.6665, 0.5383, 0.8366], ["O", 0.0693, 0.1886, 0.6162], ["Al", 0.2452, 0.7981, 0.8338], ["O", 0.5709, 0.1717, 0.6291], ["Al", 0.3002, 0.7245, 0.762], ["O", 0.4324, 0.6574, 0.6007], ["O", 0.3851, 0.1034, 0.5886], ["O", 0.7957, 0.9093, 0.5337], ["O", 0.17, 0.0147, 0.9424], ["Al", 0.0042, 0.7798, 0.7836], ["Mg", 0.1693, 0.3512, 0.5713], ["Mg", 0.2507, 0.2328, 0.7451], ["O", 0.211, 0.6537, 0.5529], ["Mg", 0.8983, 0.5905, 0.7087], ["O", 0.2266, 0.2623, 0.9369], ["Mg", 0.7381, 0.8867, 0.8037], ["O", 0.5978, 0.4274, 0.5858], ["O", 0.6677, 0.2591, 0.7581], ["O", 0.7861, 0.9538, 0.751], ["O", 0.1948, 0.7728, 0.6225], ["Al", 0.6463, 0.1108, 0.9354], ["O", 0.5675, 0.9467, 0.5834], ["O", 0.8015, 0.2739, 0.6086], ["Mg", 0.8813, 0.2392, 0.942], ["Al", 0.746, 0.4902, 0.4919], ["Al", 0.366, 0.4477, 0.7418], ["O", 0.5335, 0.0317, 0.4987], ["Al", 0.3155, 0.407, 0.6505], ["Mg", 0.5178, 0.154, 0.7555], ["O", 0.0509, 0.8352, 0.5413], ["Mg", 0.9576, 0.5315, 0.5488], ["Al", 0.4968, 0.0388, 0.6197], ["O", 0.0004, 0.6403, 0.5952], ["Al", 0.5049, 0.7602, 0.8393], ["O", 0.8854, 0.8378, 0.9798], ["O", 0.7042, 0.8761, 0.6687], ["O", 0.498, 0.1697, 0.819], ["O", 0.0214, 0.0378, 0.4914], ["O", 0.5365, 0.6079, 0.4639], ["O", 0.3561, 0.8593, 0.5751], ["O", 0.3391, 0.8434, 0.7327], ["O", 0.665, 0.2149, 0.546], ["O", 0.9707, 0.7091, 0.9063], ["O", 0.5045, 0.7849, 0.8936], ["O", 0.9514, 0.6532, 0.76], ["O", 0.3055, 0.3652, 0.7008], ["Mg", 0.1355, 0.6634, 0.9191], ["O", 0.4159, 0.8438, 0.4529], ["Mg", 0.4731, 0.2698, 0.5859], ["Al", 0.4324, 0.3174, 0.8261], ["Mg", 0.04, 0.0352, 0.644], ["O", 0.4156, 0.9468, 0.6558], ["O", 0.3591, 0.1067, 0.7322], ["Al", 0.114, 0.1667, 0.9351], ["Al", 0.7214, 0.3469, 0.5683], ["O", 0.9896, 0.3669, 0.8181], ["O", 0.0523, 0.5422, 0.4934], ["O", 0.3816, 0.8814, 0.9715], ["O", 0.8068, 0.4517, 0.5407], ["Al", 0.127, 0.0144, 0.8096], ["O", 0.4439, 0.2597, 0.5241], ["Al", 0.2919, 0.8986, 0.6237], ["Al", 0.0629, 0.5346, 0.628], ["O", 0.1571, 0.7465, 0.7936], ["O", 0.6166, 0.4028, 0.4875], ["O", 0.8663, 0.3558, 0.989], ["Al", 0.1996, 0.9509, 0.8926], ["Al", 0.0478, 0.7892, 0.5937], ["Al", 0.6265, 0.4023, 0.7725], ["O", 0.2234, 0.5239, 0.6266], ["Mg", 0.4199, 0.0216, 0.8356], ["Mg", 0.8868, 0.8599, 0.6674], ["O", 0.0255, 0.9406, 0.7757], ["O", 0.5932, 0.1499, 0.9824], ["O", 0.8459, 0.1885, 0.8398], ["Al", 0.2771, 0.6526, 0.6004], ["O", 0.1063, 0.6637, 0.979], ["Al", 0.2302, 0.15, 0.6004], ["Al", 0.9393, 0.9102, 0.5138], ["O", 0.6471, 0.7138, 0.5966], ["Al", 0.5501, 0.5568, 0.6127], ["O", 0.5549, 0.9989, 0.7281], ["O", 0.7336, 0.4976, 0.7896], ["Al", 0.7029, 0.7262, 0.6498], ["Mg", 0.6791, 0.1555, 0.8421], ["Al", 0.4451, 0.9039, 0.9214], ["Al", 0.9541, 0.286, 0.6227], ["Al", 0.9359, 0.2934, 0.8617], ["Mg", 0.6699, 0.0297, 0.5387], ["Al", 0.5057, 0.7948, 0.5787], ["O", 0.0184, 0.4127, 0.5952], ["O", 0.9083, 0.859, 0.4619], ["O", 0.6888, 0.3493, 0.6816], ["O", 0.9696, 0.8953, 0.6184], ["O", 0.2489, 0.4298, 0.5248], ["O", 0.2893, 0.6847, 0.4825], ["Al", 0.0052, 0.3793, 0.7059], ["Mg", 0.7095, 0.7558, 0.5368], ["Al", 0.3168, 0.3753, 0.924], ["O", 0.7722, 0.6498, 0.4915], ["Al", 0.926, 0.0239, 0.7432], ["O", 0.9673, 0.9877, 0.6944], ["Al", 0.8512, 0.7342, 0.9409], ["O", 0.0055, 0.1888, 0.8968], ["Mg", 0.4036, 0.0083, 0.5377], ["O", 0.6369, 0.2141, 0.8971], ["O", 0.8777, 0.3744, 0.9031], ["O", 0.558, 0.9067, 0.8314], ["Al", 0.3196, 0.3128, 0.4996], ["O", 0.4499, 0.3651, 0.9541], ["O", 0.6233, 0.594, 0.6615], ["O", 0.3879, 0.3547, 0.8759], ["O", 0.67, 0.1816, 0.4615], ["O", 0.8454, 0.4104, 0.4575], ["O", 0.2428, 0.515, 0.9367], ["O", 0.0265, 0.5088, 0.6778], ["O", 0.2014, 0.0175, 0.6271], ["O", 0.8774, 0.4155, 0.7349], ["O", 0.7452, 0.1291, 0.69], ["Mg", 0.224, 0.8211, 0.5282], ["O", 0.5341, 0.7647, 0.5268], ["Al", 0.5796, 0.4577, 0.6838], ["O", 0.3755, 0.3716, 0.4523], ["O", 0.8436, 0.6947, 0.6678], ["O", 0.0759, 0.9886, 0.8612], ["Al", 0.7978, 0.2656, 0.7226], ["O", 0.6507, 0.4905, 0.8894], ["O", 0.3525, 0.9913, 0.892], ["Al", 0.6945, 0.9853, 0.7075], ["O", 0.8349, 0.5733, 0.8561], ["O", 0.8037, 0.5846, 0.9518], ["Al", 0.4059, 0.9686, 0.7135], ["O", 0.2927, 0.2992, 0.612], ["O", 0.7987, 0.0756, 0.9454], ["O", 0.4628, 0.4539, 0.6468], ["O", 0.7501, 0.9843, 0.8561], ["Mg", 0.9024, 0.503, 0.7908], ["Al", 0.7975, 0.5021, 0.9036], ["O", 0.2221, 0.2125, 0.4727], ["O", 0.3722, 0.7295, 0.8148], ["O", 0.8934, 0.8033, 0.8216], ["O", 0.7615, 0.7851, 0.9001], ["O", 0.9282, 0.2797, 0.6753], ["Al", 0.4556, 0.7196, 0.4837], ["O", 0.5539, 0.4156, 0.8205]]}, "structure_after_r2scan": {"lattice_angstrom": [[11.336, 0.0, 0.0], [0.0, 11.336, 0.0], [0.0, 0.0, 32.646]], "sites_fractional": [["Ga", 0.9785, 0.977, 0.4354], ["Ga", 0.268, 0.2515, 0.42], ["Ga", 0.9787, 0.474, 0.4413], ["Ga", 0.2843, 0.7595, 0.4261], ["Ga", 0.5139, 0.9826, 0.4452], ["Ga", 0.7431, 0.2625, 0.4288], ["Ga", 0.5024, 0.4481, 0.4434], ["Ga", 0.787, 0.7346, 0.4422], ["As", 0.1186, 0.3757, 0.3913], ["As", 0.3939, 0.1064, 0.391], ["As", 0.1302, 0.8776, 0.3938], ["As", 0.382, 0.6084, 0.3883], ["As", 0.6215, 0.3803, 0.3853], ["As", 0.8768, 0.1241, 0.3933], ["As", 0.6406, 0.8631, 0.3991], ["As", 0.8888, 0.6159, 0.3921], ["Ga", 0.9988, 0.2468, 0.3476], ["Ga", 0.2531, 0.001, 0.3475], ["Ga", 0.0048, 0.7508, 0.3484], ["Ga", 0.2471, 0.5025, 0.3466], ["Ga", 0.5002, 0.2462, 0.3464], ["Ga", 0.7488, 0.9961, 0.3505], ["Ga", 0.5028, 0.7478, 0.3503], ["Ga", 0.7529, 0.5051, 0.3467], ["As", 0.125, 0.125, 0.3038], ["As", 0.375, 0.375, 0.3038], ["As", 0.125, 0.625, 0.3038], ["As", 0.375, 0.875, 0.3038], ["As", 0.625, 0.125, 0.3038], ["As", 0.875, 0.375, 0.3038], ["As", 0.625, 0.625, 0.3038], ["As", 0.875, 0.875, 0.3038], ["Ga", 0.0, 0.0, 0.2604], ["Ga", 0.25, 0.25, 0.2604], ["Ga", 0.0, 0.5, 0.2604], ["Ga", 0.25, 0.75, 0.2604], ["Ga", 0.5, 0.0, 0.2604], ["Ga", 0.75, 0.25, 0.2604], ["Ga", 0.5, 0.5, 0.2604], ["Ga", 0.75, 0.75, 0.2604], ["As", 0.125, 0.375, 0.217], ["As", 0.375, 0.125, 0.217], ["As", 0.125, 0.875, 0.217], ["As", 0.375, 0.625, 0.217], ["As", 0.625, 0.375, 0.217], ["As", 0.875, 0.125, 0.217], ["As", 0.625, 0.875, 0.217], ["As", 0.875, 0.625, 0.217], ["Ga", 0.0, 0.25, 0.1736], ["Ga", 0.25, 0.0, 0.1736], ["Ga", 0.0, 0.75, 0.1736], ["Ga", 0.25, 0.5, 0.1736], ["Ga", 0.5, 0.25, 0.1736], ["Ga", 0.75, 0.0, 0.1736], ["Ga", 0.5, 0.75, 0.1736], ["Ga", 0.75, 0.5, 0.1736], ["As", 0.125, 0.125, 0.1302], ["As", 0.375, 0.375, 0.1302], ["As", 0.125, 0.625, 0.1302], ["As", 0.375, 0.875, 0.1302], ["As", 0.625, 0.125, 0.1302], ["As", 0.875, 0.375, 0.1302], ["As", 0.625, 0.625, 0.1302], ["As", 0.875, 0.875, 0.1302], ["Ga", 0.9994, 0.0022, 0.089], ["Ga", 0.251, 0.2495, 0.0848], ["Ga", 0.002, 0.5002, 0.089], ["Ga", 0.2482, 0.752, 0.0866], ["Ga", 0.4958, 0.0086, 0.0826], ["Ga", 0.7353, 0.2574, 0.0861], ["Ga", 0.4975, 0.5039, 0.0855], ["Ga", 0.7414, 0.7559, 0.0862], ["As", 0.1307, 0.389, 0.0433], ["As", 0.3648, 0.1298, 0.0353], ["As", 0.1294, 0.8877, 0.0439], ["As", 0.3617, 0.6226, 0.0388], ["As", 0.6203, 0.3876, 0.04], ["As", 0.8604, 0.1132, 0.0495], ["As", 0.6361, 0.8894, 0.0367], ["As", 0.8741, 0.6248, 0.0486], ["Ga", 0.979, 0.2642, 0.0179], ["Ga", 0.25, 0.9853, 0.9903], ["Ga", 0.0043, 0.7505, 0.0105], ["Ga", 0.2056, 0.5343, 0.9915], ["Ga", 0.4979, 0.2614, 0.9949], ["Ga", 0.8103, 0.9844, 0.9899], ["Ga", 0.4644, 0.7889, 0.0109], ["Ga", 0.7857, 0.485, 0.0015], ["Al", 0.1545, 0.0831, 0.5039], ["O", 0.1732, 0.174, 0.5471], ["Al", 0.1924, 0.5563, 0.5067], ["Al", 0.9988, 0.2392, 0.7801], ["O", 0.1944, 0.7776, 0.8859], ["Al", 0.8545, 0.7048, 0.864], ["O", 0.8872, 0.158, 0.7521], ["Mg", 0.8889, 0.0376, 0.8745], ["O", 0.6131, 0.6731, 0.8263], ["O", 0.0075, 0.1634, 0.976], ["O", 0.5064, 0.4351, 0.7326], ["Al", 0.6351, 0.8735, 0.8819], ["Al", 0.6856, 0.2066, 0.648], ["Al", 0.5697, 0.2136, 0.4976], ["O", 0.241, 0.9349, 0.8225], ["O", 0.0807, 0.3019, 0.7395], ["O", 0.2949, 0.5704, 0.7441], ["Mg", 0.5347, 0.3431, 0.8996], ["O", 0.5748, 0.9604, 0.9231], ["O", 0.3313, 0.3231, 0.7802], ["O", 0.1111, 0.1401, 0.794], ["O", 0.246, 0.9622, 0.508], ["Al", 0.6487, 0.525, 0.8353], ["O", 0.048, 0.1678, 0.6133], ["Al", 0.2263, 0.7822, 0.8335], ["O", 0.5546, 0.1562, 0.6264], ["Al", 0.2822, 0.7087, 0.7617], ["O", 0.4172, 0.6371, 0.5985], ["O", 0.3659, 0.0867, 0.5881], ["O", 0.783, 0.8919, 0.532], ["O", 0.158, 0.0029, 0.942], ["Al", 0.9866, 0.7607, 0.7825], ["Mg", 0.1536, 0.3348, 0.5693], ["Mg", 0.2289, 0.2147, 0.746], ["O", 0.1982, 0.6377, 0.5515], ["Mg", 0.88, 0.5693, 0.7073], ["O", 0.22, 0.2475, 0.9399], ["Mg", 0.7201, 0.866, 0.8033], ["O", 0.5809, 0.4061, 0.583], ["O", 0.648, 0.2408, 0.7579], ["O", 0.7661, 0.9338, 0.7498], ["O", 0.1783, 0.755, 0.6214], ["Al", 0.6401, 0.0996, 0.9324], ["O", 0.5509, 0.9313, 0.5836], ["O", 0.7833, 0.2561, 0.6066], ["Mg", 0.8744, 0.2331, 0.9427], ["Al", 0.7337, 0.4727, 0.49], ["Al", 0.3455, 0.4309, 0.7412], ["O", 0.5235, 0.0314, 0.4996], ["Al", 0.2954, 0.3894, 0.6497], ["Mg", 0.4964, 0.1362, 0.7546], ["O", 0.0378, 0.8197, 0.5408], ["Mg", 0.9429, 0.5147, 0.547], ["Al", 0.4777, 0.0235, 0.6193], ["O", 0.9857, 0.6221, 0.5935], ["Al", 0.4879, 0.7479, 0.8388], ["O", 0.8802, 0.8291, 0.9774], ["O", 0.6852, 0.8539, 0.6685], ["O", 0.4754, 0.1542, 0.8168], ["O", 0.0098, 0.024, 0.4909], ["O", 0.5235, 0.5876, 0.4684], ["O", 0.3415, 0.842, 0.575], ["O", 0.3187, 0.8272, 0.7319], ["O", 0.6643, 0.1933, 0.5404], ["O", 0.9568, 0.6897, 0.9053], ["O", 0.4924, 0.7741, 0.8932], ["O", 0.9346, 0.635, 0.758], ["O", 0.2849, 0.3499, 0.7], ["Mg", 0.1232, 0.6485, 0.9186], ["O", 0.4153, 0.8355, 0.4515], ["Mg", 0.4503, 0.2559, 0.5862], ["Al", 0.4119, 0.3012, 0.8253], ["Mg", 0.0189, 0.0161, 0.6428], ["O", 0.3959, 0.9317, 0.6553], ["O", 0.338, 0.0907, 0.7311], ["Al", 0.1046, 0.1557, 0.9352], ["Al", 0.7055, 0.327, 0.5651], ["O", 0.9691, 0.3522, 0.8168], ["O", 0.0413, 0.5281, 0.4921], ["O", 0.3743, 0.8746, 0.9722], ["O", 0.792, 0.4347, 0.539], ["Al", 0.1007, 0.9979, 0.8114], ["O", 0.4325, 0.2449, 0.524], ["Al", 0.2742, 0.8818, 0.6231], ["Al", 0.0449, 0.5154, 0.6266], ["O", 0.1395, 0.7293, 0.793], ["O", 0.6107, 0.3753, 0.484], ["O", 0.8668, 0.352, 0.9885], ["Al", 0.1843, 0.9371, 0.8919], ["Al", 0.0312, 0.7715, 0.593], ["Al", 0.6065, 0.3848, 0.7718], ["O", 0.2058, 0.5065, 0.6252], ["Mg", 0.4008, 0.007, 0.8354], ["Mg", 0.8682, 0.8385, 0.6669], ["O", 0.0054, 0.9223, 0.7758], ["O", 0.6066, 0.1543, 0.9797], ["O", 0.835, 0.1698, 0.8397], ["Al", 0.2614, 0.635, 0.5994], ["O", 0.1016, 0.6575, 0.9784], ["Al", 0.2091, 0.132, 0.5993], ["Al", 0.928, 0.8954, 0.513], ["O", 0.6319, 0.6965, 0.5952], ["Al", 0.5324, 0.5339, 0.6106], ["O", 0.5346, 0.9824, 0.7266], ["O", 0.713, 0.4821, 0.7881], ["Al", 0.6849, 0.7049, 0.6486], ["Mg", 0.6667, 0.1375, 0.8388], ["Al", 0.4334, 0.893, 0.9215], ["Al", 0.9356, 0.2674, 0.6206], ["Al", 0.9201, 0.2791, 0.8614], ["Mg", 0.6595, 0.0115, 0.5415], ["Al", 0.4916, 0.7776, 0.5783], ["O", 0.0022, 0.3939, 0.5934], ["O", 0.8997, 0.8467, 0.4605], ["O", 0.67, 0.3294, 0.6805], ["O", 0.9492, 0.8752, 0.6175], ["O", 0.236, 0.4144, 0.5232], ["O", 0.2787, 0.6756, 0.4812], ["Al", 0.9845, 0.357, 0.7045], ["Mg", 0.6968, 0.7381, 0.5358], ["Al", 0.3063, 0.3616, 0.9247], ["O", 0.7615, 0.6334, 0.4895], ["Al", 0.9066, 0.0039, 0.7426], ["O", 0.949, 0.9665, 0.6939], ["Al", 0.8399, 0.721, 0.9403], ["O", 0.9982, 0.1844, 0.8968], ["Mg", 0.3918, 0.9909, 0.5376], ["O", 0.6185, 0.196, 0.8926], ["O", 0.8535, 0.3587, 0.9017], ["O", 0.5392, 0.8943, 0.8306], ["Al", 0.3091, 0.2975, 0.4989], ["O", 0.4435, 0.3526, 0.9525], ["O", 0.6041, 0.5721, 0.6593], ["O", 0.3691, 0.3386, 0.8753], ["O", 0.6359, 0.1617, 0.4518], ["O", 0.8349, 0.3967, 0.455], ["O", 0.2319, 0.5015, 0.9366], ["O", 0.0077, 0.4863, 0.6762], ["O", 0.1809, 0.9986, 0.6255], ["O", 0.8569, 0.3946, 0.7333], ["O", 0.7244, 0.1094, 0.6885], ["Mg", 0.211, 0.8055, 0.528], ["O", 0.5224, 0.7588, 0.5257], ["Al", 0.56, 0.4368, 0.6825], ["O", 0.3658, 0.3573, 0.4516], ["O", 0.8259, 0.6727, 0.6659], ["O", 0.0533, 0.9732, 0.8633], ["Al", 0.7759, 0.2454, 0.7218], ["O", 0.6314, 0.4778, 0.8879], ["O", 0.3382, 0.977, 0.8922], ["Al", 0.6742, 0.9657, 0.7065], ["O", 0.8154, 0.5582, 0.855], ["O", 0.7881, 0.5727, 0.9508], ["Al", 0.3853, 0.9524, 0.7129], ["O", 0.2712, 0.2814, 0.6115], ["O", 0.7959, 0.0626, 0.9397], ["O", 0.4449, 0.4299, 0.6443], ["O", 0.7344, 0.9669, 0.8547], ["Mg", 0.8823, 0.4866, 0.7896], ["Al", 0.7775, 0.4889, 0.9029], ["O", 0.2141, 0.1961, 0.4711], ["O", 0.3548, 0.7173, 0.8142], ["O", 0.8754, 0.7817, 0.8201], ["O", 0.7486, 0.7712, 0.8997], ["O", 0.9096, 0.2581, 0.6731], ["Al", 0.4457, 0.7088, 0.483], ["O", 0.5343, 0.3984, 0.8196]]}, "definitions": "The barrier for holes is the channel's valence edge less the insulator's, and that for electrons is the insulator's conduction edge less the channel's. By our own rule, the glass's valence edge passes over one filled level for every 20 anions, which in oxides usually puts it 0.2 to 0.7 eV under the highest, and with nitrogen can put it further. Its conduction edge passes over up to as many empty levels that are spread over fewer than ten atoms.", "run_times": ["r²SCAN and HSE06 on the channel's crystal in our DFT code (8 atoms): 46 s on 16 vCPUs (Intel Xeon).", "melt, quench and vibrations of the glass with PET-MAD, 6 runs (127 atoms): 1,155 to 2,069 s each on 4 vCPUs (AMD EPYC, Intel Xeon).", "r²SCAN relaxation of the glass in our DFT code, 6 runs (127 atoms): 81 to 301 s each on 16 vCPUs (AMD EPYC, Intel Xeon).", "levels of the glass in our DFT code, once with HSE06 and twice with dielectric-dependent PBE0, 6 runs (127 atoms): 262 to 543 s each on 16 vCPUs (Intel Xeon).", "melt and quench of the insulator on the channel with PET-MAD, 10 runs (255 atoms): 782 to 1,379 s each on 16 vCPUs (AMD EPYC, Intel Xeon).", "r²SCAN relaxation of the stack in our DFT code, 10 runs (255 atoms): 209 to 495 s each on 16 vCPUs (Intel Xeon)."]}